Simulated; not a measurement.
{"fragment": "Ta(HCl)(NH)Cl2", "formula": "TaH2NCl3", "face": "ε-TaN(10-11)", "about": "Part of a network of reactions for the thermal atomic layer deposition of TaN on itself. The slab was cut from the crystal at rev-vdW-DF2's lattice (a = 5.210, c = 2.913 Å), and is 9.2 Å thick, with its lowest 58% of atoms held and N outermost. In rev-vdW-DF2 it had the lowest surface energy of 12 endings with the film's own formula, of 4 low-index faces that aren't polar, each in its smallest cell. In rev-vdW-DF2's tests of this slab with Cl, CO and an adatom, a finer k-mesh than the energies' moved an energy of adsorption by up to 0.02 eV (0.7%), a wider cell (where the site was the same) by 0.006 eV (0.3%), and more held layers by 0.03 eV (1.1%), where the percentages are of those energies' mean size. Vibrations are taken on a rigid slab, so by the reduced mass the stretch of a bond to one of its N, other than H's, can be a quarter or more too low. The film is taken to be this form of the crystal, though it may grow in another, or be amorphous.", "method": "Plane-wave PAW DFT. rev-vdW-DF2 made the structures and vibrations, from starts that learned potentials proposed, and r²SCAN+rVV10, optB88-vdW and RPBE are single points on those structures. optB88-vdW is close kin to rev-vdW-DF2, so their agreement shows little, and RPBE has no dispersion, so it binds large fragments too weakly. A star marks what is adsorbed. Each fragment is alone in its cell on a clean face, where a film that grows is crowded and rough. Energies are electronic, with no zero-point energy unless they say so. The slab is Ta48N48, with its lowest 56 atoms held, in a cell of 1.12 nm² by 27.5 Å, with a dipole correction. Its k-mesh is 2×2 shifted for structures and 3×3 shifted for energies, which are extrapolated from a Gaussian smearing of 0.2 eV. Each energy had a search for lower electronic states. rev-vdW-DF2's also tested for a magnet, and the other methods have spin only where it found one. Free molecules and solids were relaxed in rev-vdW-DF2 too, in cells and meshes of their own, and each method has one cutoff for them and the slab. Atoms count as bonded within 1.22 times the sum of their covalent radii plus 0.1 Å, and hollows of different stacking aren't told apart. Wavenumbers are with the slab held still, so by the reduced mass the stretch of a bond to one of its atoms is too low, by up to about half where that atom is much the lighter.", "search": "The learned potential PET-MAD relaxed 112 starts, which were made by docking it at random sites. It then tried 96 changes to the lowest. Another learned potential relaxed 144 more starts. DFT relaxed 5 of the proposed structures.", "known_errors": ["Against 9 binding energies of H, O and small molecules on Ru, Rh and Ir, derived from measurements, the mean absolute error was 0.33 eV (29% of the mean size) in rev-vdW-DF2, 0.49 (43%) in r²SCAN+rVV10, 0.33 (29%) in optB88-vdW and 0.29 (25%) in RPBE. In rev-vdW-DF2, all of them were too strong. RPBE's error is mostly that of NH₃ and two alkanes, which it binds too weakly or not at all. In rev-vdW-DF2, 7 differences between them of over 0.2 eV (0.61 on average) were 25% off, and 100% had the right sign. So rev-vdW-DF2 missed our pass mark (0.2 eV and 25%, with differences under 50% off and 85% right in sign). Trends between faces are barely tested. No measured case had a halogen, a precursor or a large ligand, or was on Mo or a compound.", "In all 26 whole reactions that were checked against tabulated enthalpies (of metal halides, carbonyls and RuO₄), all four methods put the way from the gaseous precursor to the film too far uphill, by a mean 1.6 to 1.9 eV a molecule (47% to 57% of the mean size). Their spread doesn't show this error, and how it's shared among the steps is unknown.", "A random 75 early fragments were searched again, about three times as hard and from another seed. In rev-vdW-DF2 that found a state over 0.1 eV lower (3% of a mean formation energy) in 6 of them, by at most 0.8 eV. The larger ones among them had had about 50 to 65 starts on PET-MAD, where later ones have 112."], "first_starts_that_became_something_else_on_PET-MAD": {"Ta(NH)Cl3* + H*": 36, "Ta(NH)Cl2* + Cl* + H*": 36, "Ta(NH)Cl2* + HCl*": 10, "Ta(NH2)Cl3*": 6, "others": 10}, "formation_energy_eV": {"reaction": "Ta(solid) + 3 HCl(g) + NH3(g) → Ta(HCl)(NH)Cl2* + 2 H2(g)", "rev-vdW-DF2": -5.94, "r²SCAN+rVV10": -6.4, "optB88-vdW": -6.27, "RPBE": -4.4, "range": "2.00 eV, 35% of their mean size (0.46 eV without RPBE)", "signs": "agree"}, "in_rev-vdW-DF2": {"bonded": "Ta to 1 N and 4 Ta; Cl to 1 Ta; N to 2 Ta", "bonds_to_the_slab_Å": {"Ta1–N(s)": [2.12], "Ta1–Ta(s)": [2.79, 3.01, 3.33, 3.4], "Cl4–Ta(s)": [2.54], "N6–Ta(s)": [2.16, 2.35]}, "own_bonds_Å": {"Ta1–Cl2": 2.95, "Cl2–H3": 1.32, "Ta1–Cl4": 2.43, "Ta1–Cl5": 2.38, "Ta1–N6": 2.04, "N6–H7": 1.03}, "bader_charge_e": -0.62, "bader_charges_e": {"Ta1": 1.67, "Cl2": -0.33, "H3": 0.33, "Cl4": -0.62, "Cl5": -0.61, "N6": -1.44, "H7": 0.37}, "work_function_eV": {"clean": 4.28, "with_it": 3.9}, "d_band_centre_of_the_bonded_atoms_when_clean_eV": 0.9, "largest_move_of_a_slab_atom_Å": 0.18, "wavenumbers_cm-1": "44 51 57 71 87 98 127 138 166 204 259 292 297 329 395 487 545 745 855 2529 3314", "poses_and_their_eV_above_it_on_the_structures_mesh": [["Ta to 1 N and 4 Ta; Cl to 1 Ta; N to 2 Ta", 0.0], ["Ta to 2 N and 4 Ta; Cl to 1 Ta (×2); N to 2 Ta", 0.24]], "structure_Å": "Ta1 0.00 0.00 1.35; Cl2 -0.81 0.77 4.08; H3 0.43 1.19 3.97; Cl4 -1.18 -2.04 1.95; Cl5 1.96 0.93 2.32; N6 -1.44 1.38 0.91; H7 -2.09 1.72 1.64; Ta(s) 0.80 0.26 -1.31; Ta(s) -2.65 0.27 -0.77; Ta(s) -0.51 2.74 -0.49; Ta(s) -0.55 -2.31 -0.50; N(s) 1.17 -1.28 0.13"}, "doubts": ["Some of these results are doubtful; see the notes after them."], "notes_on_the_results": {"doubts": ["In DFT 2 of its 5 starts didn't stay whole, and the lowest of those became Ta(NH)Cl* + 2 Cl* + H*, so this minimum may be a high and short-lived one, whose energy is no guide to how strongly the face binds it."]}, "run_times": ["a search for a fragment's poses with the learned potential PET-MAD (103 atoms): 1,497 s on 16 vCPUs (Intel Xeon).", "relaxations with a learned potential, and not DFT (103 atoms): 31 s on one shared H100.", "rev-vdW-DF2 relaxation of a slab, 6 runs (96 to 103 atoms): 72 to 1,125 s each on 16 vCPUs (AMD EPYC, Intel Xeon).", "rev-vdW-DF2 single point on a slab, with a search for lower electronic states, 3 runs (96 to 103 atoms): 88 to 769 s each on 16 vCPUs (AMD EPYC, Intel Xeon).", "r²SCAN+rVV10 single point on a slab, with a search for lower electronic states, 2 runs (96 to 103 atoms): 280 to 299 s each on 16 vCPUs (AMD EPYC).", "optB88-vdW single point on a slab, with a search for lower electronic states, 2 runs (96 to 103 atoms): 127 to 182 s each on 16 vCPUs (Intel Xeon).", "RPBE single point on a slab, with a search for lower electronic states, 2 runs (96 to 103 atoms): 103 to 132 s each on 16 vCPUs (AMD EPYC, Intel Xeon).", "rev-vdW-DF2 force constants of an adsorbate by finite differences in the DFT code, 2 runs (103 atoms): 1,168 to 3,019 s each on 16 vCPUs (Intel Xeon)."]}